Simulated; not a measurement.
{"formula": "Sr3Al2O6", "space_group": "I4/mmm", "property": "lattice thermal conductivity", "of": {"temperature_K": 300}, "method": {"name": "the phonons' Boltzmann equation with three-phonon, four-phonon and isotope scattering, and wave-like tunnelling between branches, on forces from r²SCAN", "program": "The DFT code, phono3py 4.13 and FourPhonon 1.3, with our own scripts for the force constants", "known_error": "In our test of r²SCAN near 300 K on 44 crystals that are bonded in three dimensions, it lay typically 13% above single crystals' measured values and 50% above polycrystals', and one in ten was off by a factor of 2."}, "notes": ["The crystal is taken as perfectly ordered, and any mixing of its elements on one kind of site, as in a solid solution, would usually lower the conductivity, and greatly if their masses differ widely.", "The conductivity is a mean over directions, for the perfect lattice as it is at 0 K, whether or not that survives to this temperature.", "The force constants were fitted to the forces in 80 randomly displaced supercells, with Born charges found by perturbation theory with r²SCAN.", "The strongest bonds set the cubic forces' share, which says little of a loosely held atom.", "The carriers' medians are weighted by the heat that each mode carries, and that of the free path needn't be the product of the other two. These medians follow whichever modes still carry the heat, so more scattering can raise them.", "Branches are counted from the lowest at each wavevector.", "The phonons' mesh has 726 wavevectors, and a listed mode's share of the heat is that of all its equivalent wavevectors together. The modes nearest Γ also stand for the longer waves that the mesh misses, so their shares, and those of the lowest frequencies, depend on the mesh.", "Tunnelling between branches is in the conductivity, and is left out of the shares of the heat and of the medians.", "The grains' walls are taken to scatter every phonon. The values by axis within one grain have the bulk crystal's tunnelling.", "An element's sites are numbered in the order in which the structure lists them.", "Wavevectors q are in the reciprocal axes of the conventional cell.", "The remaining notes are on the crystal's structure and ground state.", "The gap in r²SCAN is typically 20 to 30% too narrow, by our tests."], "structure": {"cell": {"a": 3.75, "c": 20.174}, "sites": [["Sr", "2a", 0, 0, 0], ["Sr", "4e", 0, 0, 0.1826], ["Al", "4e", 0, 0, 0.396], ["O", "4e", 0, 0, 0.307], ["O", "8g", 0, 0.5, 0.0858]], "relaxed_in": "r²SCAN", "starting_structure": "a calculated one from the Alexandria database"}, "values": {"conductivity_W_per_m_K": 8.9, "conductivity_by_axis_W_per_m_K": {"a": 10, "b": 10, "c": 6.3}, "isotopically_pure_conductivity_W_per_m_K": 9.0, "conductivity_in_100_nm_grains_W_per_m_K": 6.5, "conductivity_by_axis_within_one_100_nm_grain_W_per_m_K": {"a": 7.8, "b": 7.8, "c": 3.8}, "frequency_below_which_heat_is_carried_in_100_nm_grains_cm-1": {"50%": 122, "90%": 438}, "percent_of_heat_by_the_lowest_three_branches_in_100_nm_grains": 46, "lattice_thermal_diffusivity_mm2_per_s": 3.6, "isochoric_heat_capacity_MJ_per_m3_K": 2.51, "heat_carriers": {"median_free_path_nm": 20, "median_speed_km_per_s": 3.7, "median_lifetime_ps": 6.3, "percent_of_heat_capacity_that_carries_half_the_heat": 1.5}, "frequency_below_which_heat_is_carried_cm-1": {"50%": 92, "90%": 405}, "percent_of_heat_by_frequency_cm-1": {"0 to 50": 22, "50 to 100": 31, "100 to 150": 16, "150 to 200": 7, "200 to 250": 2, "250 to 300": 4, "300 to 350": 4, "350 to 400": 4, "400 to 450": 4, "450 to 500": 3, "over 500": 3}, "percent_of_heat_by_branch": {"1": 21, "2": 21, "3": 16, "4": 3, "5": 5, "6": 2, "7 to 33": 31}, "modes_that_carry_the_most_heat": [{"branch": 3, "at": "q = (1/11, 0, 1/3)", "equivalent_wavevectors": 8, "frequency_cm-1": 64, "speed_km_per_s": 6.4, "lifetime_ps": 15, "percent_of_heat": 3.9}, {"branch": 2, "at": "q = (1/11, 0, 1/3)", "equivalent_wavevectors": 8, "frequency_cm-1": 48, "speed_km_per_s": 4.8, "lifetime_ps": 25, "percent_of_heat": 3.5}, {"branch": 2, "at": "q = (1/11, 0, 0)", "equivalent_wavevectors": 4, "frequency_cm-1": 43, "speed_km_per_s": 5.0, "lifetime_ps": 32, "percent_of_heat": 3.3}, {"branch": 1, "at": "q = (1/11, 0, 0)", "equivalent_wavevectors": 4, "frequency_cm-1": 32, "speed_km_per_s": 3.9, "lifetime_ps": 52, "percent_of_heat": 3.3}, {"branch": 3, "at": "q = (1/11, 0, 0)", "equivalent_wavevectors": 4, "frequency_cm-1": 52, "speed_km_per_s": 6.2, "lifetime_ps": 17, "percent_of_heat": 2.7}, {"branch": 2, "at": "q = (0, 0, 1/3)", "equivalent_wavevectors": 2, "frequency_cm-1": 21, "speed_km_per_s": 3.8, "lifetime_ps": 120, "percent_of_heat": 2.1}, {"branch": 1, "at": "q = (0, 0, 1/3)", "equivalent_wavevectors": 2, "frequency_cm-1": 21, "speed_km_per_s": 3.8, "lifetime_ps": 120, "percent_of_heat": 2.1}, {"branch": 3, "at": "q = (0, 0, 1/3)", "equivalent_wavevectors": 2, "frequency_cm-1": 38, "speed_km_per_s": 6.9, "lifetime_ps": 36, "percent_of_heat": 2.0}], "heat_capacity_weighted_anharmonic_linewidth_percent_of_frequency": 1.8, "cubic_forces_at_classical_thermal_displacements_percent_of_harmonic": 13, "four_phonon_percent_of_heat_carrying_phonons_scattering": 4, "tunnelling_percent_of_conductivity": 5}, "ground_state": {"method": "r²SCAN", "program": "dft", "energy_above_hull_meV_per_atom": 43, "magnetic_order": "none"}, "notes_on_the_results": {"notes": ["The conductivity would be 4% higher without four-phonon scattering, and 1% lower in the relaxation-time approximation.", "Our own correction for the longest sound waves, which phono3py's mesh samples poorly, gives 11% of the conductivity.", "Tunnelling isn't calculated again for the mean values without four-phonon scattering, with one isotope of each element and in grains, but is held at 0.49 W/(m K).", "By the fitted force constants, the lowest optical mode at Γ is 100 cm⁻¹, moving the atoms mostly perpendicular to c, with 73% of its kinetic energy on Sr (73% on Sr2), 15% on O (10% on O2) and 12% on Al; and the lowest mode of the waves that double the cell, at the zone-boundary point q = (0, 0, 1), is 59 cm⁻¹, moving the atoms mostly perpendicular to c, with 64% of its kinetic energy on Sr (34% on Sr1 and 30% on Sr2), 22% on O (18% on O2) and 13% on Al.", "A separate calculation of its harmonic spectrum, by frozen waves, found no imaginary mode at its own wavevectors."]}, "run_times": {"this_property": ["Drawing of randomly displaced supercells: 1 s on 4 vCPUs (Intel Xeon).", "r²SCAN single point, 46 runs: from 12 s (55 atoms, 4 k-points) to 19 s (44 atoms, 2×2×2 k-mesh) on 4 vCPUs (AMD EPYC), summing to 12 min.", "r²SCAN single point, 38 runs: from 7 s (55 atoms, 2×2×2 k-mesh) to 15 s (55 atoms, 8 k-points) on 16 vCPUs, summing to 6.8 min.", "r²SCAN DFPT permittivity and Born charges with their ground state (11 atoms, 100 k-points, further k-points of its own for the field's response): 27 s on 4 vCPUs (Intel Xeon Platinum 8488C).", "phono3py and FourPhonon, phonon Boltzmann transport with three-phonon scattering and randomly sampled four-phonon processes, after a fit of force constants to given forces (11 atoms, 726 three-phonon q-points): 3.0 min on 16 vCPUs (Intel Xeon).", "Together these used 3.4 vCPU-hours."]}}